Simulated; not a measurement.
{"formula": "BaHfF6", "space_group": "Fm-3m", "property": "Bader charges", "method": {"name": "r²SCAN, with Bader's analysis of the density", "program": "our DFT code", "known_error": "In our tests on over 100 crystals, our DFT code's and VASP's mean charges of an element differed by 0.01 e in the median, and by about 0.3 e at most, in perchlorates, where our DFT code's match a calculation with all the electrons."}, "notes": ["A Bader charge is not an oxidation state: in a salt it's usually smaller, and in an alloy it also counts how the atoms share the space.", "Our own script averages the atoms' charges, and gives any maximum of the density on a bond between two like atoms of a non-metal or metalloid to those atoms.", "The values leave out spin–orbit coupling.", "The remaining notes are on the crystal's structure and ground state.", "The gap of a halide in r²SCAN is typically 25 to 35% too narrow, by our tests."], "structure": {"cell": {"a": 9.202}, "sites": [["Ba", "4a", 0, 0, 0], ["Hf", "4b", 0.5, 0.5, 0.5], ["F", "24e", 0.2822, 0, 0]], "relaxed_in": "r²SCAN", "starting_structure": "a calculated one from the Open Quantum Materials Database"}, "values": {"mean_charges_e": {"Ba": 1.79, "Hf": 2.92, "F": -0.79}, "mean_basin_volumes_Å3": {"Ba": 26.7, "Hf": 9.8, "F": 18.0}}, "ground_state": {"method": "r²SCAN", "program": "our DFT code", "energy_above_hull_meV_per_atom": 74, "magnetic_order": "none"}, "notes_on_the_results": {"notes": ["The basins leave out 26% of the cell, where the density is under 0.001 electrons per bohr³.", "The remaining notes are on the crystal's structure and ground state.", "The crystal lies 74 meV per atom above another structure of this formula, one built by analogy with a form of BaZrF₆, in space group P2_1/c."]}, "run_times": {"this_property": ["Our DFT code, r²SCAN single point with Bader charges (8 atoms, 6×6×6 k-mesh): 10 s on 4 vCPUs (Intel Xeon)."]}}